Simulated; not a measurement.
{"formula": "Pd4PtIn", "space_group": "Cmmm", "property": "electric field gradients and quadrupole couplings", "method": {"name": "r²SCAN", "program": "our DFT code", "known_error": "These runs use's own PAW data, which differ from the ground state's."}, "notes": ["The gradients are for atoms at rest. Vzz is the tensor's principal value of largest size. A coupling is the size of eQVzz/h, for the isotope's tabulated quadrupole moment Q (Stone, IAEA, INDC(NDS)-0833, 2021). A site's number counts its element's sites in the structure's order.", "Spin–orbit coupling is left out, which can move the gradients at and beside Pt and In. In our tests it moved some heavy elements' by next to nothing, and Bi's in Bi₂Se₃ by over half.", "We haven't compared a gradient at Pt with measurement, so the known error doesn't cover it."], "caution": "Some of these results are doubtful; see the notes after them.", "structure": {"cell": {"a": 4.016, "b": 11.514, "c": 4.064}, "sites": [["Pd", "4i", 0, 0.3315, 0], ["Pd", "4j", 0, 0.1669, 0.5], ["Pt", "2a", 0, 0, 0], ["In", "2c", 0.5, 0, 0.5]], "relaxed_in": "r²SCAN", "starting_structure": "a calculated one from the Alexandria database"}, "values": {"sites": {"Pd1": {"Vzz_1e21_V_per_m2": 3.01, "asymmetry": 0.02, "isotope": "105Pd", "quadrupole_coupling_size_MHz": 48.1, "highest_NQR_line_MHz": 14.4}, "Pd2": {"Vzz_1e21_V_per_m2": 2.6, "asymmetry": 0.95, "isotope": "105Pd", "quadrupole_coupling_size_MHz": 41.5, "highest_NQR_line_MHz": 11.1}, "Pt": {"Vzz_1e21_V_per_m2": -8.32, "asymmetry": 0.69, "Vzz_axis": "along b"}, "In": {"Vzz_1e21_V_per_m2": 1.27, "asymmetry": 0.34, "isotope": "115In", "quadrupole_coupling_size_MHz": 23.6, "highest_NQR_line_MHz": 3.9}}}, "ground_state": {"method": "r²SCAN", "program": "our DFT code", "energy_above_hull_meV_per_atom": 23, "magnetic_order": "none"}, "notes_on_the_results": {"notes": ["By Löwdin's projections in our DFT code, Pt's d orbitals hold 9.08 electrons, and dxy + dx²−y² − (dxz + dyz)/2 − dz² is 0.00, with z along the axis of Vzz. These counts move charge from anions to cations, so they compare only between sites with like neighbours, and to about 0.03 electron. A positive imbalance makes Vzz more positive, but uneven p orbitals, which aren't counted, often outweigh it.", "The gradient at Pd1, Pd2 and Pt is what is left of large parts that cancel. In our repeats of gradients over 0.3 × 10²¹ V/m² that passed our other checks, our DFT code's and VASP's sizes differed by over a quarter at 3 of 36 sites of Pd.", "At Pd1, Pd2 and In, a coarser mesh of k-points may change the gradient by up to a quarter, or by 0.04 × 10²¹ V/m² where it is small.", "Where the asymmetry is near 1, Vzz's sign and axis say little."]}, "run_times": {"this_property": ["Our DFT code, r²SCAN single point with electric field gradients (6 atoms, 4,200 k-points): 2.1 min on 4 vCPUs (Intel Xeon).", "Our DFT code, r²SCAN single point with electric field gradients on a coarser k-mesh as a check (6 atoms, 2,112 k-points): 53 s on 4 vCPUs (Intel Xeon).", "Our DFT code, r²SCAN single point (6 atoms, 900 k-points): 30 s on 4 vCPUs (AMD EPYC).", "Together these used 14 vCPU-minutes."]}}